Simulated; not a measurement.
{"formula": "AgAlSe2", "space_group": "P4_2/m", "property": "lattice thermal conductivity", "of": {"temperature_K": 600}, "method": {"name": "the phonons' Boltzmann equation with three-phonon, four-phonon and isotope scattering, and wave-like tunnelling between branches, on forces from r²SCAN+rVV10", "program": "The DFT code, phono3py 4.13 and FourPhonon 1.3, with our own scripts for the force constants", "known_error": "In our tests near 300 K, some in PBEsol, crystals that were too anharmonic for this method or had imaginary modes came out at 0.3 to 4 times the measured value."}, "notes": ["The crystal is taken as perfectly ordered, and any mixing of its elements on one kind of site, as in a solid solution, would usually lower the conductivity, and greatly if their masses differ widely.", "Wavevectors q are in the reciprocal axes of the conventional cell.", "The remaining notes are on the crystal's structure and ground state.", "r²SCAN+rVV10 puts Cu's and Ag's filled d levels too high, so such a compound's gap is typically 0.6 to 1.1 eV too narrow, and can close."], "caution": "Some of these results are doubtful; see the notes after them.", "structure": {"cell": {"a": 6.095, "c": 6.073}, "sites": [["Ag", "2c", 0, 0.5, 0], ["Al", "2e", 0, 0, 0.25], ["Se", "4j", 0.2521, 0.177, 0]], "relaxed_in": "r²SCAN+rVV10", "starting_structure": "a calculated one from the Open Quantum Materials Database"}, "values": {"conductivity_W_per_m_K": null}, "ground_state": {"method": "r²SCAN+rVV10", "program": "dft", "energy_above_hull_meV_per_atom": 97, "magnetic_order": "none"}, "notes_on_the_results": {"notes": ["The conductivity isn't settled, since at 600 K the calculated widths of its phonons are on average 12.7% of their frequencies, and we trust this perturbation theory only up to 8%. Without four-phonon scattering, whose calculated rates are unsure once they are so high, the mean width would be 2.7%. The fitted force constants give no imaginary phonon.", "The solution itself came to 0.92 W/(m K), as a mean over directions. That and the figures below may be far off, and count as no values. In our tests, crystals that were too anharmonic mostly came out at 0.4 to 0.9 times their measured conductivities, but CuI at 4 times. The force constants were fitted to the forces in 140 randomly displaced supercells, with Born charges found by perturbation theory with r²SCAN.", "By direction, the solution came to 0.51 W/(m K) in the plane of a and b, and 1.73 along c.", "The heat capacity is 1.44 MJ/(m³ K). In displacements as large as classical thermal motion's, the cubic forces are 29% of the harmonic ones. The strongest bonds set that figure, which says little of a loosely held atom. Over all the modes, most of which carry little heat, the phonons' widths are on average 12.7% of their frequencies, and would be 2.7% without four-phonon scattering. Four-phonon collisions make 35% of the scattering of those that carry the heat.", "Half of the heat is carried by phonons below 68 cm⁻¹, and nine tenths below 159, in a spectrum that reaches 438 and whose widest gap runs from 233 to 286. Half is carried by free paths of over 5.0 nm, in modes that hold 4.0% of the heat capacity. Half is carried by phonons that are faster than 2.0 km/s, and half by those that live longer than 2.1 ps. These medians follow whichever modes still carry the heat, so more scattering can raise them. Those figures are of the mean over directions. In the worst one, half of the heat is carried by modes that hold 1.2% of the heat capacity, and the carriers' velocities have a median component that way of 0.98 km/s, and their lifetimes a median of 3.6 ps. In the best, those are 2.6%, 2.5 km/s and 1.9 ps.", "By frequency, in steps of 50 cm⁻¹ from zero, the shares of the heat are 38, 35, 16, 3, 0, 0, 2 and 3%, with 2% above 400. By branch, counted from the lowest at each wavevector, the first 6 carry 11, 15, 5, 2, 2 and 4%, and the other 18 together 61%.", "These are the 8 modes with the largest shares of the heat on this mesh of 1,331 wavevectors, each with its number of equivalent wavevectors, its frequency, speed and lifetime, and their joint share: branch 2 at q = (2/11, 0, 1/11), ×8, 17 cm⁻¹, 2.1 km/s, 22 ps, 1.7%; branch 2 at q = (1/11, 0, 1/11), ×8, 11 cm⁻¹, 1.9 km/s, 21 ps, 1.6%; branch 2 at q = (2/11, 1/11, 1/11), ×8, 17 cm⁻¹, 2.1 km/s, 20 ps, 1.4%; branch 2 at q = (1/11, 2/11, 1/11), ×8, 17 cm⁻¹, 2.0 km/s, 17 ps, 1.1%; branch 2 at q = (1/11, 0, 0), ×4, 7 cm⁻¹, 1.4 km/s, 44 ps, 1.1%; branch 2 at q = (1/11, 1/11, 1/11), ×8, 15 cm⁻¹, 1.6 km/s, 19 ps, 1.0%; branch 3 at q = (1/11, 0, 0), ×4, 12 cm⁻¹, 2.3 km/s, 14 ps, 0.9%; branch 1 at q = (1/11, 0, 1/11), ×8, 8 cm⁻¹, 1.3 km/s, 22 ps, 0.9%. The modes nearest Γ also stand for the longer waves that the mesh misses, so their shares, and those of the lowest frequencies, depend on the mesh. The four-phonon rates are sampled at random, so the lifetime and share of a mode that is scattered mostly that way can be far off.", "It would be 78% higher without four-phonon scattering, 1% higher with one isotope of each element, and the same by relaxation times. The rise without four-phonon scattering is more than those collisions' share suggests, partly since it rests on modes with little other scattering, which are sampled coarsely. Tunnelling between modes gives 16% of it, or 0.15 W/(m K), which is left out of the shares of the heat above. Our own correction for the longest sound waves, which phono3py's mesh samples poorly, gives 3% of the conductivity. In grains of 100 nm, whose walls scatter every phonon, it is 0.86 W/(m K), or 93% as much. Of the heat in those grains, tunnelling aside, half is carried below 69 cm⁻¹ and nine tenths below 171, and the lowest three branches carry 27%. With the bulk crystal's tunnelling, the conductivity within such a grain is 0.47 W/(m K) along a, 0.47 along b and 1.63 along c. Tunnelling isn't calculated again for the mean values without four-phonon scattering, with one isotope of each element and in grains, but is held at 0.15 W/(m K).", "By the fitted force constants, the lowest optical mode at Γ is 29 cm⁻¹, moving the atoms mostly along c, with 100% of its kinetic energy on Ag; and the lowest mode of the waves that double the cell, at X, is 15 cm⁻¹, moving the atoms mostly along c, with 52% of its kinetic energy on Se and 40% on Ag. Under 40 cm⁻¹ the fit can be off by tens of cm⁻¹, and can hide a weak instability.", "At 600 K its phonons are strongly damped. Heat then also shifts their frequencies, which is left out, and can change the value by a third or more.", "A separate calculation of its harmonic spectrum, by frozen waves, found no imaginary mode at its own wavevectors.", "The remaining notes are on the crystal's structure and ground state.", "The crystal lies 97 meV per atom above another structure of this formula, a measured one (COD 1509160) in space group I-42d."]}, "run_times": {"this_property": ["Drawing of randomly displaced supercells: 1 s on 4 vCPUs (AMD EPYC).", "r²SCAN+rVV10 single point, 114 runs: from 8 s (24 atoms, 12 k-points) to 27 s (40 atoms, 18 k-points) on 16 vCPUs, summing to 26 min.", "r²SCAN+rVV10 single point, 30 runs: from 19 s (24 atoms, 2×2×2 k-mesh) to 37 s (32 atoms, 6 k-points) on 4 vCPUs (AMD EPYC), summing to 12 min.", "r²SCAN DFPT permittivity and Born charges with their ground state (8 atoms, 48 k-points, further k-points of its own for the field's response): 15 s on 16 vCPUs (AMD EPYC).", "phono3py and FourPhonon, phonon Boltzmann transport with three-phonon scattering and randomly sampled four-phonon processes, after a fit of force constants to given forces (8 atoms, 1,331 three-phonon q-points): 3.0 min on 16 vCPUs (AMD EPYC).", "Together these used 8.5 vCPU-hours."]}}